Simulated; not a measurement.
{"formula": "Rb2NiF6", "space_group": "Fm-3m", "property": "effective masses", "method": {"name": "r²SCAN+U without spin–orbit coupling or phonons, as the bare bands' conductivity masses, averaged over each edge's carriers at 300 K", "program": "The DFT code and BoltzTraP2 26.3.1", "known_error": "We have no test on bands as narrow as its electrons' and holes', whose masses depend strongly on the functional and the U, and whose real carriers often hop as small polarons."}, "notes": ["The distance to the next band is the least at one k-point, among the states within 0.1 eV of the edge.", "The remaining notes are on the crystal's structure and ground state.", "In a compound of low-spin Fe, Co or Ni without moments, the gap in r²SCAN+U can be too wide as well as too narrow."], "caution": "Some of these results are doubtful; see the notes after them.", "structure": {"cell": {"a": 8.408}, "sites": [["Rb", "8c", 0.25, 0.25, 0.25], ["Ni", "4a", 0, 0, 0], ["F", "24e", 0.2117, 0, 0]], "relaxed_in": "r²SCAN+U (U = 2.4 eV on Ni)", "starting_structure": "a measured one from the Crystallography Open Database"}, "values": {"electron_mass_mₑ": 5.2, "electron_density_of_states_mass_mₑ": 8.6, "effective_density_of_conduction_states_at_300_K_per_cm3": 6.3e+20, "conduction_bottom_at": "X", "distance_to_the_next_conduction_band_eV": 0.11, "hole_mass_mₑ": 19, "hole_density_of_states_mass_mₑ": 35, "effective_density_of_valence_states_at_300_K_per_cm3": 5.2e+21, "valence_top_at": "Γ", "distance_to_the_next_valence_band_eV": 0.0}, "ground_state": {"method": "r²SCAN+U", "program": "dft", "energy_above_hull_meV_per_atom": 0, "magnetic_order": "none"}, "notes_on_the_results": {"notes": ["Three bands meet at the valence top.", "With spin–orbit coupling the valence top is at X, so the holes' masses may differ from these."]}, "run_times": {"this_property": ["r²SCAN+U single point with band energies, 2 runs (9 atoms, 7×7×7 k-mesh): 7 s (bands at 20 k-points) and 10 s (bands at 109 k-points) on 4 vCPUs (AMD EPYC).", "r²SCAN+U single point with band energies, 2 runs (9 atoms, 7×7×7 k-mesh, bands at 320 k-points): 10 to 13 s each on 16 vCPUs (AMD EPYC).", "BoltzTraP2, band interpolation and Boltzmann transport (9 atoms, 11 bands, 93 irreducible k-points): 11 s on 4 vCPUs (Intel Xeon).", "Together these used 8.0 vCPU-minutes."]}}